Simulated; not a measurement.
{"material": "amorphous SiO₂/largely crystalline HfO₂ with an oxide layer of 50% B and 50% La", "family": "dipole layers between amorphous silica and largely crystalline hafnia", "design": {"dopant": "B", "codopant": "La", "share": 50}, "added_cations_1e14_per_cm2": {"B": 3.63, "La": 3.63}, "method": "Learned potentials made this structure. NEP89 quenched the two films, and PET-MAD relaxed them, and then, with every mass set to 25 u, melted the middle of the stack at 5000 K, held it at 3200 K for 4.5 ps, cooled it to 1400 K in 9 ps and then to 100 K, and relaxed it. r²SCAN at 500 eV (PAW, Γ point, dipole correction) then relaxed it for up to 12 steps, towards 0.12 eV/Å. Atoms tagged 0 stayed where the potentials put them, and those tagged 2 moved as one body. The undoped stacks' and crystalline oxides' values were calculated beforehand in the DFT code, with the same PAW files. A threshold shift is the vacuum step of a blank, which is the same stack with a layer of HfO₂, less this stack's.", "check_against_measurements": "This method missed its check: for six elements, differences between mean shifts were 0.32 V off, where 0.25 was allowed and predicting no change gives 0.44. That supports a large change's direction, and not its size. The other quantities are unchecked.", "limits": "There is no silicon channel, gate metal or fixed charge, and the layer was put at the interface by hand. The potentials have no explicit long-range electrostatics. PET-MAD's energies favour large dipoles more than r²SCAN's do, so it probably exaggerates differences between layers. The slab's free faces can set its gap. The melt's height is fixed by an assumed volume for each oxide, which the added thickness mostly repeats.", "note": "This is one small glass. Its step scatters from glass to glass by 0.6 to 1.2 V, depending on the layer, so only the mean of many is a prediction. A state's shares are as the DFT code divides it among the atoms, and another division would give other shares.", "zero_of_the_shifts": "The blank only adds HfO₂ to HfO₂, which should shift nothing, yet its vacuum step lies 0.26 ± 0.05 V from that of the stack with no layer, for an unknown cause. So the zero of these shifts is unsure by about that much, and those from the blank were mostly more negative than the measured ones.", "threshold_shift_of_all_cells_V": {"mean": -0.439, "standard_error": 0.071, "cells": 127, "mean_from_the_stack_with_no_layer": -0.179}, "r2SCAN": {"vacuum_step_hafnia_less_silica_eV": -0.67, "slab_gap_eV": 3.966, "highest_filled_state_shares": {"O": 0.96, "Si": 0.0, "Hf": 0.04, "La": 0.0, "B": 0.0}, "lowest_empty_state_shares": {"O": 0.36, "Si": 0.01, "Hf": 0.38, "La": 0.25, "B": 0.01}, "threshold_shift_V": -0.9, "largest_force_left_eV_per_angstrom": 1.7, "dopants": {"B": {"effective_coordination_number": 2.92, "oxygen_bond_angstrom": 1.369, "share_of_its_oxygens_on_Si": 0.18, "share_of_its_oxygens_on_Hf": 0.82}, "La": {"effective_coordination_number": 4.4, "oxygen_bond_angstrom": 2.376, "share_of_its_oxygens_on_Si": 0.35, "share_of_its_oxygens_on_Hf": 0.76}}, "Si_O_Si_bridges": 42, "oxygens_on_one_Si": 12, "O_O_bonds": 0}, "structure_from_the_learned_potentials": {"cell_angstrom": [10.5, 10.5, 29.0], "elements": "O Si Si O O Si Si O O Si O O O O O O Si Si O O O O O Si O O O O O Si O O Si Si Si O O O O O Si O Si O O Si O Si O O O O O O Si Si Si O Si O Si O O O O O Si Si Si O O O O O O O Hf O O Hf Hf O Hf O Hf O O Hf O O O Hf O O Hf O Hf O O Hf O O O O Hf O O O Hf Hf O O O Hf O Hf O Hf O O O Hf O Hf O Hf O O O Hf O O Hf O O Hf O Hf O O O Hf O O La B O B O O La O B O La O O O La O O B O O", "tags": "01110110100100100000110011110000010110001101001101000110001101001101100012212112121121211212222111121122221221122221211121122112121112212211212211111111111111111111", "positions_angstrom": [[3.617, 1.126, 7.316], [0.008, 6.074, 12.482], [1.983, 3.567, 13.062], [1.347, 2.451, 12.044], [2.63, 7.328, 5.489], [6.668, 6.318, 11.714], [1.512, 1.393, 10.801], [6.095, 4.151, 5.726], [7.404, 8.969, 15.649], [1.507, 3.139, 6.112], [9.418, 0.23, 5.943], [2.236, 7.063, 14.619], [2.141, 4.634, 5.873], [0.182, 6.115, 5.935], [6.22, 2.706, 9.981], [10.441, 2.784, 5.78], [6.279, 2.517, 5.917], [1.749, 6.162, 6.265], [7.219, 9.412, 6.795], [8.988, 1.961, 7.866], [1.908, 10.445, 11.428], [0.41, 10.455, 15.541], [2.459, 2.173, 5.216], [8.832, 9.543, 6.896], [8.556, 4.218, 10.153], [2.85, 8.328, 12.626], [7.959, 4.123, 14.766], [3.483, 3.918, 12.748], [9.32, 8.074, 6.5], [2.61, 7.685, 8.585], [4.846, 8.746, 6.256], [6.202, 2.205, 7.516], [6.778, 5.261, 6.717], [6.841, 7.654, 16.429], [9.443, 6.507, 6.871], [0.218, 1.275, 9.856], [7.238, 2.694, 12.259], [1.699, 2.822, 7.707], [9.465, 6.393, 8.503], [7.808, 2.2, 5.465], [8.602, 5.618, 14.754], [5.482, 7.285, 11.196], [3.26, 8.761, 6.033], [10.407, 5.88, 10.889], [5.09, 1.649, 5.2], [9.194, 1.832, 6.241], [2.801, 1.758, 9.855], [2.625, 9.04, 11.171], [9.324, 9.931, 8.394], [7.952, 6.716, 10.759], [3.969, 6.852, 8.899], [2.619, 8.9, 7.51], [6.53, 4.688, 8.217], [4.125, 9.207, 10.447], [7.267, 3.568, 10.928], [3.077, 2.262, 8.343], [6.088, 8.315, 7.162], [6.265, 6.781, 6.672], [9.063, 5.797, 9.983], [1.033, 4.95, 13.088], [3.602, 1.123, 5.685], [6.25, 4.824, 11.18], [8.343, 5.433, 6.372], [1.749, 6.509, 7.873], [1.916, 8.158, 9.989], [7.324, 10.037, 12.896], [5.746, 3.326, 8.594], [9.299, 0.914, 9.109], [4.898, 7.848, 9.85], [5.972, 8.356, 8.795], [3.092, 10.142, 5.182], [4.138, 3.494, 8.443], [5.487, 3.2, 15.826], [0.34, 7.825, 21.794], [0.389, 9.576, 23.749], [4.444, 1.663, 19.342], [1.755, 9.574, 22.274], [1.19, 8.02, 17.438], [8.329, 0.748, 18.756], [7.004, 2.567, 22.292], [8.15, 7.732, 19.728], [5.592, 0.822, 21.804], [7.431, 3.063, 16.352], [2.993, 5.655, 16.745], [9.596, 4.318, 23.384], [7.544, 6.422, 15.665], [8.448, 9.572, 23.814], [7.839, 4.301, 19.502], [9.519, 3.023, 19.852], [8.115, 4.317, 22.006], [6.488, 3.908, 18.061], [7.004, 6.068, 22.292], [3.19, 9.572, 23.808], [8.45, 6.072, 23.814], [1.755, 2.573, 22.271], [10.047, 5.738, 15.519], [6.731, 0.027, 14.642], [5.248, 7.612, 16.569], [5.798, 0.226, 17.631], [7.007, 9.569, 22.288], [1.871, 9.778, 20.101], [1.631, 6.019, 20.144], [5.634, 2.568, 23.765], [5.588, 4.317, 21.806], [1.754, 6.074, 22.274], [2.87, 7.824, 21.99], [7.031, 6.047, 20.156], [8.118, 7.819, 22.001], [9.594, 7.82, 23.384], [1.316, 7.937, 19.442], [3.495, 9.957, 17.51], [5.59, 7.813, 21.805], [8.448, 2.567, 23.818], [9.596, 0.821, 23.383], [5.634, 6.066, 23.765], [1.363, 1.572, 15.922], [0.338, 4.323, 21.793], [0.492, 4.473, 19.669], [3.278, 7.585, 18.91], [7.012, 9.43, 20.182], [0.391, 2.573, 23.75], [1.464, 5.333, 15.503], [9.463, 5.761, 19.586], [4.337, 4.321, 23.386], [5.633, 9.57, 23.755], [3.246, 7.724, 17.064], [0.743, 4.358, 17.556], [2.872, 0.822, 21.988], [9.838, 8.771, 19.351], [4.337, 7.82, 23.386], [7.646, 7.778, 17.844], [2.858, 1.062, 14.595], [2.633, 0.95, 19.052], [2.868, 4.326, 21.99], [0.39, 6.072, 23.751], [9.98, 1.108, 19.769], [0.343, 0.827, 21.792], [4.338, 0.82, 23.385], [0.589, 0.791, 18.168], [1.602, 2.498, 20.045], [8.121, 0.82, 21.998], [6.34, 0.771, 19.539], [3.191, 2.573, 23.801], [3.191, 6.075, 23.805], [4.263, 3.785, 17.8], [1.941, 7.639, 13.412], [2.724, 2.089, 17.333], [4.677, 10.383, 16.98], [0.69, 7.488, 12.847], [6.509, 6.153, 13.277], [5.592, 3.963, 13.585], [4.769, 10.412, 15.545], [10.091, 3.72, 17.088], [5.089, 1.038, 13.586], [6.303, 0.467, 11.267], [8.843, 4.062, 17.56], [9.07, 5.95, 13.208], [6.976, 2.564, 20.227], [9.562, 9.619, 17.002], [8.152, 0.899, 10.193], [7.812, 1.264, 15.659], [4.123, 0.736, 14.524], [10.158, 2.72, 16.197], [1.795, 3.419, 14.734]]}, "structure_after_r2SCAN": {"cell_angstrom": [10.5, 10.5, 29.0], "elements": "O Si Si O O Si Si O O Si O O O O O O Si Si O O O O O Si O O O O O Si O O Si Si Si O O O O O Si O Si O O Si O Si O O O O O O Si Si Si O Si O Si O O O O O Si Si Si O O O O O O O Hf O O Hf Hf O Hf O Hf O O Hf O O O Hf O O Hf O Hf O O Hf O O O O Hf O O O Hf Hf O O O Hf O Hf O Hf O O O Hf O Hf O Hf O O O Hf O O Hf O O Hf O Hf O O O Hf O O La B O B O O La O B O La O O O La O O B O O", "tags": "01110110100100100000110011110000010110001101001101000110001101001101100012212112121121211212222111121122221221122221211121122112121112212211212211111111111111111111", "positions_angstrom": [[3.617, 1.126, 7.316], [0.335, 5.63, 12.429], [2.323, 3.122, 13.001], [1.526, 2.202, 11.966], [2.63, 7.328, 5.489], [6.935, 6.476, 11.746], [1.621, 1.18, 10.725], [6.095, 4.151, 5.726], [8.208, 7.841, 15.397], [1.507, 3.139, 6.112], [9.418, 0.23, 5.943], [2.747, 6.541, 14.49], [2.141, 4.634, 5.873], [0.182, 6.115, 5.935], [6.218, 2.827, 10.025], [10.441, 2.784, 5.78], [6.279, 2.517, 5.917], [1.749, 6.162, 6.265], [7.219, 9.412, 6.795], [8.988, 1.961, 7.866], [1.951, 10.262, 11.417], [1.232, 9.267, 15.205], [2.459, 2.173, 5.216], [8.832, 9.543, 6.896], [8.618, 4.181, 10.153], [2.939, 8.052, 12.58], [8.918, 3.094, 14.393], [3.814, 3.508, 12.666], [9.32, 8.074, 6.5], [2.61, 7.685, 8.585], [4.846, 8.746, 6.256], [6.202, 2.205, 7.516], [6.778, 5.261, 6.717], [7.523, 6.554, 16.08], [9.443, 6.507, 6.871], [0.35, 1.137, 9.753], [7.22, 2.569, 12.27], [1.699, 2.822, 7.707], [9.465, 6.393, 8.503], [7.808, 2.2, 5.465], [9.243, 4.622, 14.558], [5.6, 7.048, 11.032], [3.26, 8.761, 6.033], [10.652, 5.654, 10.823], [5.09, 1.649, 5.2], [9.194, 1.832, 6.241], [2.884, 1.61, 9.792], [2.689, 8.876, 11.202], [9.324, 9.931, 8.394], [8.232, 6.723, 10.798], [3.969, 6.852, 8.899], [2.619, 8.9, 7.51], [6.53, 4.688, 8.217], [4.178, 9.087, 10.492], [7.365, 3.514, 10.999], [3.077, 2.262, 8.343], [6.088, 8.315, 7.162], [6.265, 6.781, 6.672], [9.236, 5.717, 9.999], [1.425, 4.538, 13.013], [3.602, 1.123, 5.685], [6.617, 4.871, 11.558], [8.343, 5.433, 6.372], [1.749, 6.509, 7.873], [1.928, 8.078, 10.0], [7.732, 9.23, 12.258], [5.746, 3.326, 8.594], [9.381, 0.926, 9.092], [4.927, 7.781, 9.834], [5.972, 8.356, 8.795], [3.092, 10.142, 5.182], [4.138, 3.494, 8.443], [6.135, 2.536, 15.262], [1.155, 6.367, 21.379], [1.203, 8.118, 23.334], [5.208, 0.204, 18.998], [2.569, 8.116, 21.859], [1.804, 6.148, 17.073], [9.15, -0.765, 18.323], [7.818, 1.11, 21.878], [8.931, 6.272, 19.322], [6.407, -0.636, 21.389], [8.014, 1.897, 15.693], [3.896, 4.596, 16.023], [10.41, 2.86, 22.97], [7.87, 5.199, 15.202], [9.262, 8.114, 23.399], [8.528, 2.825, 19.031], [10.259, 1.63, 19.238], [8.929, 2.859, 21.591], [7.161, 2.13, 17.619], [7.818, 4.61, 21.877], [4.005, 8.114, 23.393], [9.264, 4.614, 23.399], [2.569, 1.115, 21.856], [10.484, 5.191, 15.406], [7.203, -1.384, 14.042], [5.923, 6.558, 16.164], [6.478, -1.218, 17.241], [7.821, 8.111, 21.873], [2.579, 8.377, 19.693], [2.496, 4.53, 19.717], [6.448, 1.11, 23.35], [6.402, 2.859, 21.391], [2.568, 4.616, 21.859], [3.684, 6.367, 21.575], [7.777, 4.579, 19.7], [8.932, 6.362, 21.586], [10.408, 6.362, 22.969], [2.065, 6.446, 19.143], [4.092, 8.764, 17.127], [6.404, 6.355, 21.39], [9.263, 1.109, 23.403], [10.41, -0.637, 22.968], [6.449, 4.608, 23.35], [1.958, 0.464, 15.705], [1.152, 2.865, 21.378], [1.216, 3.067, 19.297], [3.98, 6.413, 18.496], [7.82, 7.991, 19.777], [1.205, 1.116, 23.335], [1.932, 4.704, 15.438], [10.222, 4.358, 19.274], [5.151, 2.864, 22.971], [6.447, 8.112, 23.34], [3.988, 6.656, 16.658], [1.268, 3.273, 17.136], [3.686, -0.636, 21.573], [10.622, 7.267, 18.923], [5.151, 6.363, 22.971], [8.375, 6.405, 17.448], [3.472, 0.25, 14.361], [3.405, -0.406, 18.715], [3.682, 2.868, 21.575], [1.204, 4.614, 23.336], [10.754, -0.284, 19.325], [1.157, -0.63, 21.377], [5.152, -0.638, 22.97], [1.365, -0.574, 17.734], [2.298, 1.091, 19.678], [8.935, -0.638, 21.583], [7.122, -0.684, 19.106], [4.006, 1.115, 23.386], [4.005, 4.617, 23.39], [4.925, 2.596, 17.274], [2.195, 7.215, 13.419], [3.382, 0.951, 17.086], [5.324, 9.134, 16.596], [0.884, 7.021, 13.001], [6.715, 6.753, 13.299], [5.666, 4.132, 13.706], [5.296, 9.305, 15.192], [10.605, 2.556, 16.725], [5.498, -0.184, 13.198], [6.5, 0.316, 11.259], [9.371, 2.962, 17.092], [9.382, 5.264, 13.052], [7.83, 1.074, 19.829], [10.439, 8.098, 16.567], [8.289, 1.118, 10.202], [8.07, 0.112, 14.96], [4.646, -0.333, 14.225], [10.678, 1.481, 15.956], [2.164, 2.779, 14.59]]}, "run_times": ["melt and quench of 2 cells with the learned potential PET-MAD, 64 runs (164 atoms): 2,577 to 6,967 s each on 4 vCPUs (AMD EPYC, Intel Xeon).", "r²SCAN relaxation, 128 runs (164 atoms): 108 to 1,309 s each on 16 vCPUs (AMD EPYC, Intel Xeon).", "HSE06 single point, 4 runs (164 atoms): 462 to 639 s each on 16 vCPUs (AMD EPYC)."]}